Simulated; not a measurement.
{"formula": "ThFe5P3", "space_group": "Pnma", "property": "electric field gradients and quadrupole couplings", "method": {"name": "r²SCAN", "program": "dft", "known_error": "In our tests on 74 crystals, none a known magnet or with a U, 83 quadrupole couplings lay typically 10% from the measured ones, but small ones can be far off, and in four salts with nearly degenerate d orbitals Fe's Mössbauer splittings were mostly 1.6 to 3 times too large."}, "notes": ["The gradients are for atoms at rest. Vzz is the tensor's principal value of largest size. A coupling is the size of eQVzz/h, for the isotope's tabulated quadrupole moment Q (Stone, IAEA, INDC(NDS)-0833, 2021). A site's number counts its element's sites in the structure's order.", "Spin–orbit coupling is left out, which can move the gradients at and beside Th. In our tests it moved some heavy elements' by next to nothing, and Bi's in Bi₂Se₃ by over half.", "We haven't compared a gradient at Th with measurement, so the known error doesn't cover it.", "The gradients are those of the magnetic state, whose order, uneven filling of the orbitals or slight distortion can give a site a gradient or an asymmetry that the structure's symmetry forbids. Where it makes a site's atoms differ, the largest is given. An NQR line leaves out the hyperfine field of that order, which would split it.", "The remaining notes are on the crystal's structure and ground state.", "r²SCAN puts the magnetic metals Cr, Fe and Co too low in energy beside many of their compounds, so one that has been made can seem unstable, most of all where that element is among its competing phases.", "r²SCAN can give a metal moments that are too large, or that the real one lacks, and can choose the wrong order."], "caution": "Some of these results are doubtful; see the notes after them.", "structure": {"cell": {"a": 11.894, "b": 3.879, "c": 10.746}, "sites": [["Th", "4c", 0.2025, 0.25, 0.0979], ["Fe", "4c", 0.1959, 0.25, 0.8069], ["Fe", "4c", 0.1771, 0.25, 0.3917], ["Fe", "4c", 0.4374, 0.25, 0.9767], ["Fe", "4c", 0.4776, 0.25, 0.2071], ["Fe", "4c", 0.5028, 0.25, 0.5837], ["P", "4c", 0.1158, 0.25, 0.6041], ["P", "4c", 0.3899, 0.25, 0.7706], ["P", "4c", 0.3835, 0.25, 0.4071]], "relaxed_in": "r²SCAN", "starting_structure": "a calculated one from the Materials Project"}, "values": {"sites": {"Th": {"Vzz_1e21_V_per_m2": -8.29, "asymmetry": 0.15, "Vzz_axis": "at 42° to its shortest bond (to P)", "isotope": "229Th", "quadrupole_coupling_size_MHz": 623, "highest_NQR_line_MHz": 186}, "Fe1": {"Vzz_1e21_V_per_m2": -3.03, "asymmetry": 0.32}, "Fe2": {"Vzz_1e21_V_per_m2": -1.41, "asymmetry": 0.35}, "Fe3": {"Vzz_1e21_V_per_m2": -0.89, "asymmetry": 0.58}, "Fe4": {"Vzz_1e21_V_per_m2": -1.7, "asymmetry": 0.8}, "Fe5": {"Vzz_1e21_V_per_m2": -1.68, "asymmetry": 0.7}, "P1": {"Vzz_1e21_V_per_m2": -1.21, "asymmetry": 0.57}, "P2": {"Vzz_1e21_V_per_m2": 1.57, "asymmetry": 0.84}, "P3": {"Vzz_1e21_V_per_m2": 2.32, "asymmetry": 0.16}}}, "ground_state": {"method": "r²SCAN", "program": "dft", "energy_above_hull_meV_per_atom": 63, "magnetic_order": "ferromagnetic", "kind_of_order_is_decided_in_this_method": false}, "notes_on_the_results": {"notes": ["Among the atoms of Th, Vzz lies along 2 different directions.", "At Fe1, Fe2, Fe3, Fe4, Fe5, P1, P2 and P3, a coarser mesh of k-points may change the gradient by up to a quarter, or by 0.04 × 10²¹ V/m² where it is small.", "Where the asymmetry is near 1, Vzz's sign and axis say little.", "The remaining notes are on the crystal's structure and ground state.", "The crystal's relaxation moved far from the starting structure.", "The magnetic order is undecided, since the lowest states are too close to rank with confidence."]}, "run_times": {"this_property": ["r²SCAN single point with electric field gradients, 2 runs (36 atoms, spin-polarised): 1.8 min (108 k-points) and 2.6 min (224 k-points) on 16 vCPUs (AMD EPYC)."]}}